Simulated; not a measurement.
{"material": "amorphous SiO₂/largely crystalline HfO₂ with an oxide layer of 50% Ca and 50% Pr", "family": "dipole layers between amorphous silica and largely crystalline hafnia", "design": {"dopant": "Pr", "codopant": "Ca", "share": 50}, "added_cations_1e14_per_cm2": {"Ca": 3.63, "Pr": 3.63}, "method": "Learned potentials made this structure. NEP89 quenched the two films, and PET-MAD relaxed them, and then, with every mass set to 25 u, melted the middle of the stack at 5000 K, held it at 3200 K for 4.5 ps, cooled it to 1400 K in 9 ps and then to 100 K, and relaxed it. r²SCAN in our DFT code at 500 eV (PAW, Γ point, dipole correction) then relaxed it for up to 12 steps, towards 0.12 eV/Å. Atoms tagged 0 stayed where the potentials put them, and those tagged 2 moved as one body. The undoped stacks' and crystalline oxides' values were calculated beforehand in our DFT code, with the same PAW files. A threshold shift is the vacuum step of a blank, which is the same stack with a layer of HfO₂, less this stack's. The learned potential is poor for open 4f shells, so it melted La in place of Pr, and only the DFT relaxation tells the two apart. There Pr is trivalent, with its 4f electrons held in the core, so their levels are left out of the gap.", "check_against_measurements": "This method missed its check: for six elements, differences between mean shifts were 0.32 V off, where 0.25 was allowed and predicting no change gives 0.44. That supports a large change's direction, and not its size. The other quantities are unchecked. No measured shift was compared for Ca. No measured shift was compared for Pr.", "limits": "There is no silicon channel, gate metal or fixed charge, and the layer was put at the interface by hand. The potentials have no explicit long-range electrostatics. PET-MAD's energies favour large dipoles more than r²SCAN's do, so it probably exaggerates differences between layers. The slab's free faces can set its gap. The melt's height is fixed by an assumed volume for each oxide, which the added thickness mostly repeats.", "note": "This is one small glass. Its step scatters from glass to glass by 0.6 to 1.2 V, depending on the layer, so only the mean of many is a prediction. A state's shares are as our DFT code divides it among the atoms, and another division would give other shares.", "caution": "Some of these results are doubtful; see the notes after them.", "zero_of_the_shifts": "The blank only adds HfO₂ to HfO₂, which should shift nothing, yet its vacuum step lies 0.26 ± 0.05 V from that of the stack with no layer, for an unknown cause. So the zero of these shifts is unsure by about that much, and those from the blank were mostly more negative than the measured ones.", "threshold_shift_of_all_cells_V": {"mean": -0.807, "standard_error": 0.086, "cells": 125, "mean_from_the_stack_with_no_layer": -0.549}, "r2SCAN": {"vacuum_step_hafnia_less_silica_eV": -0.942, "slab_gap_eV": 4.276, "highest_filled_state_shares": {"O": 0.94, "Si": 0.02, "Hf": 0.02, "Pr": 0.02, "Ca": 0.01}, "lowest_empty_state_shares": {"O": 0.4, "Si": 0.0, "Hf": 0.6, "Pr": 0.0, "Ca": 0.0}, "threshold_shift_V": -0.056, "largest_force_left_eV_per_angstrom": 0.311, "dopants": {"Ca": {"effective_coordination_number": 5.45, "oxygen_bond_angstrom": 2.315, "share_of_its_oxygens_on_Si": 0.5, "share_of_its_oxygens_on_Hf": 0.59}, "Pr": {"effective_coordination_number": 5.13, "oxygen_bond_angstrom": 2.371, "share_of_its_oxygens_on_Si": 0.5, "share_of_its_oxygens_on_Hf": 0.56}}, "Si_O_Si_bridges": 42, "oxygens_on_one_Si": 12, "O_O_bonds": 0}, "structure_from_the_learned_potentials": {"cell_angstrom": [10.5, 10.5, 29.0], "elements": "O O Si Si Si Si O Si O O O Si O O O O O O O O Si Si Si Si O O O O O O O Si O O O O O O Si O Si O O O Si Si Si Si O O Si Si Si O O O Si O O O O O O Si Si Si O O O O O O Hf O O O Hf O Hf O O Hf Hf O Hf O O O O Hf O Hf Hf O O O O O O O O O O O O O O O O Hf O O Hf Hf O Hf O O O O Hf Hf Hf O Hf Hf Hf Hf O O O O O O Hf O O O O Hf Hf O O Hf O O O O O Pr Ca Pr O O O Ca O Ca O Pr Ca Pr", "tags": "010000111110011101010010010000100010011011011011111011111011000100110000112111222221222122211122112221212111111212222112121212211211222112112121111111111111111111", "positions_angstrom": [[1.488, 1.186, 6.951], [3.246, 1.159, 10.038], [5.208, 3.607, 6.295], [2.001, 6.512, 8.516], [0.108, 1.765, 7.645], [2.524, 10.424, 6.725], [0.524, 5.094, 12.503], [8.046, 1.287, 11.79], [1.328, 10.284, 11.209], [1.116, 9.881, 13.911], [6.673, 3.707, 9.75], [10.142, 4.735, 7.945], [2.964, 9.984, 8.244], [7.296, 8.155, 10.711], [8.489, 2.794, 11.286], [6.663, 1.354, 12.67], [0.076, 7.246, 5.151], [5.069, 7.676, 14.774], [6.92, 10.474, 6.163], [6.551, 9.633, 14.107], [5.449, 0.636, 6.497], [6.545, 5.991, 6.436], [3.476, 5.847, 10.978], [3.738, 6.014, 6.16], [5.057, 3.62, 7.911], [1.382, 7.749, 12.435], [7.717, 6.801, 5.681], [5.443, 2.107, 5.818], [2.614, 6.814, 5.327], [1.752, 9.341, 5.793], [2.501, 6.82, 10.027], [5.653, 4.68, 8.974], [9.348, 0.839, 7.136], [1.266, 7.563, 7.52], [5.325, 9.631, 9.953], [9.539, 5.99, 7.125], [3.376, 6.123, 7.745], [3.376, 9.431, 12.717], [0.224, 6.709, 12.848], [9.103, 8.836, 6.266], [1.782, 9.367, 12.52], [0.552, 1.552, 9.244], [10.342, 3.314, 7.165], [7.987, 5.477, 11.049], [8.126, 4.046, 10.34], [9.23, 7.217, 6.08], [1.604, 1.23, 10.499], [6.516, 0.816, 14.214], [4.747, 5.451, 10.04], [9.196, 4.281, 9.163], [1.676, 3.854, 12.32], [4.172, 0.146, 9.122], [7.906, 6.941, 11.712], [6.985, 6.81, 13.002], [0.356, 0.92, 18.163], [9.435, 7.291, 12.084], [6.306, 8.582, 15.362], [7.96, 9.428, 8.36], [9.656, 9.477, 16.311], [7.677, 0.34, 10.5], [6.523, 4.466, 5.869], [3.907, 4.44, 5.732], [3.986, 0.092, 5.978], [7.062, 9.53, 9.792], [1.427, 7.761, 5.903], [8.323, 10.082, 6.934], [2.73, 4.442, 11.258], [1.309, 2.412, 11.616], [5.176, 6.732, 5.97], [1.083, 5.178, 8.556], [6.45, 5.825, 8.087], [5.37, 0.556, 8.117], [7.451, 1.865, 19.689], [2.408, 4.56, 16.398], [7.486, 4.343, 22.026], [7.521, 7.674, 15.836], [4.004, 2.019, 19.802], [7.382, 5.798, 18.003], [7.487, 8.124, 23.405], [0.491, 6.878, 21.824], [3.986, 4.349, 22.036], [5.737, 5.46, 22.31], [3.984, 8.127, 23.411], [3.581, 8.831, 18.782], [5.737, 0.216, 22.318], [0.486, 4.348, 22.036], [9.236, 1.578, 23.798], [5.731, 5.707, 20.129], [2.235, 1.583, 23.805], [3.986, 2.879, 23.429], [5.736, 1.58, 23.796], [4.12, 7.099, 19.682], [7.522, 6.908, 19.704], [5.685, 0.524, 20.222], [2.236, 9.276, 23.842], [2.236, 4.028, 23.849], [2.274, 3.162, 19.984], [2.21, 0.581, 20.079], [9.233, 4.024, 23.847], [0.489, 9.602, 22.026], [3.979, 1.63, 21.842], [8.835, 8.31, 19.229], [2.235, 6.833, 23.789], [5.936, 8.206, 19.538], [7.485, 1.626, 21.84], [9.134, 5.665, 20.064], [8.997, 4.246, 16.147], [7.444, 0.302, 18.284], [9.147, 3.027, 19.819], [2.354, 4.615, 18.428], [0.802, 8.816, 18.153], [3.974, 6.878, 21.825], [9.343, 9.981, 18.304], [0.488, 8.126, 23.41], [5.738, 9.271, 23.837], [2.236, 0.221, 22.323], [7.486, 9.598, 22.019], [4.105, 5.938, 18.101], [10.474, 6.674, 14.487], [3.985, 9.603, 22.026], [0.376, 7.809, 16.256], [0.486, 2.878, 23.43], [5.736, 4.476, 18.25], [9.238, 6.828, 23.778], [2.194, 10.285, 18.16], [9.236, 5.459, 22.31], [2.236, 5.466, 22.314], [5.539, 9.869, 18.482], [5.581, 9.407, 16.557], [5.739, 4.025, 23.848], [7.751, 1.284, 15.106], [5.735, 3.058, 19.905], [5.734, 6.831, 23.776], [0.488, 1.63, 21.843], [7.486, 2.876, 23.426], [2.312, 6.001, 19.996], [9.282, 0.508, 20.18], [9.235, 9.269, 23.835], [2.309, 0.576, 16.316], [9.084, 4.444, 18.182], [9.238, 0.215, 22.319], [0.035, 6.227, 17.418], [7.485, 6.872, 21.822], [0.454, 2.124, 19.773], [9.23, 0.696, 12.673], [4.126, 0.824, 18.155], [3.948, 3.355, 18.145], [2.151, 3.643, 13.865], [2.278, 7.766, 15.811], [3.562, 6.03, 14.897], [5.258, 8.32, 12.35], [9.954, 0.74, 14.757], [7.385, 3.217, 18.082], [5.007, 1.148, 14.724], [0.516, 3.707, 18.269], [3.439, 9.638, 14.957], [3.938, 6.461, 12.376], [0.329, 7.17, 19.602], [5.436, 4.564, 16.101], [7.364, 5.557, 15.177], [0.473, 4.594, 15.377], [3.663, 2.473, 15.9]]}, "structure_after_r2SCAN": {"cell_angstrom": [10.5, 10.5, 29.0], "elements": "O O Si Si Si Si O Si O O O Si O O O O O O O O Si Si Si Si O O O O O O O Si O O O O O O Si O Si O O O Si Si Si Si O O Si Si Si O O O Si O O O O O O Si Si Si O O O O O O Hf O O O Hf O Hf O O Hf Hf O Hf O O O O Hf O Hf Hf O O O O O O O O O O O O O O O O Hf O O Hf Hf O Hf O O O O Hf Hf Hf O Hf Hf Hf Hf O O O O O O Hf O O O O Hf Hf O O Hf O O O O O Pr Ca Pr O O O Ca O Ca O Pr Ca Pr", "tags": "010000111110011101010010010000100010011011011011111011111011000100110000112111222221222122211122112221212111111212222112121212211211222112112121111111111111111111", "positions_angstrom": [[1.488, 1.186, 6.951], [3.256, 1.236, 9.967], [5.208, 3.607, 6.295], [2.001, 6.512, 8.516], [0.108, 1.765, 7.645], [2.524, 10.424, 6.725], [0.482, 5.35, 12.396], [7.977, 1.526, 11.578], [1.345, 10.503, 11.254], [0.784, 9.922, 13.813], [6.696, 3.753, 9.765], [10.142, 4.735, 7.945], [2.964, 9.984, 8.244], [7.308, 8.373, 10.591], [8.614, 3.014, 11.256], [6.584, 1.826, 12.365], [0.076, 7.246, 5.151], [5.288, 8.239, 14.667], [6.92, 10.474, 6.163], [6.451, 10.36, 13.944], [5.449, 0.636, 6.497], [6.545, 5.991, 6.436], [3.571, 6.001, 11.037], [3.738, 6.014, 6.16], [5.057, 3.62, 7.911], [1.516, 7.925, 12.3], [7.717, 6.801, 5.681], [5.443, 2.107, 5.818], [2.614, 6.814, 5.327], [1.752, 9.341, 5.793], [2.493, 6.794, 10.033], [5.653, 4.68, 8.974], [9.348, 0.839, 7.136], [1.266, 7.563, 7.52], [5.286, 9.702, 9.98], [9.539, 5.99, 7.125], [3.376, 6.123, 7.745], [3.311, 9.704, 12.857], [0.245, 6.988, 12.649], [9.103, 8.836, 6.266], [1.738, 9.554, 12.546], [0.524, 1.57, 9.219], [10.342, 3.314, 7.165], [7.886, 5.675, 10.993], [8.118, 4.229, 10.333], [9.23, 7.217, 6.08], [1.629, 1.374, 10.428], [6.521, 1.55, 13.984], [4.706, 5.397, 10.045], [9.176, 4.412, 9.157], [1.528, 4.02, 12.313], [4.172, 0.146, 9.122], [7.978, 7.197, 11.53], [7.133, 7.292, 12.859], [0.115, 1.879, 17.677], [9.559, 7.497, 11.687], [6.421, 9.308, 15.206], [7.96, 9.428, 8.36], [9.57, 10.394, 15.89], [7.528, 0.628, 10.266], [6.523, 4.466, 5.869], [3.907, 4.44, 5.732], [3.986, 0.092, 5.978], [7.031, 9.71, 9.705], [1.427, 7.761, 5.903], [8.323, 10.082, 6.934], [2.893, 4.692, 11.764], [1.342, 2.697, 11.358], [5.176, 6.732, 5.97], [1.083, 5.178, 8.556], [6.45, 5.825, 8.087], [5.37, 0.556, 8.117], [7.178, 2.87, 19.254], [2.204, 5.364, 15.864], [7.198, 5.433, 21.578], [7.729, 8.512, 15.584], [3.655, 3.068, 19.347], [7.061, 6.768, 17.602], [7.198, 9.214, 22.957], [0.203, 7.967, 21.375], [3.698, 5.438, 21.587], [5.449, 6.549, 21.861], [3.696, 9.217, 22.963], [3.346, 9.864, 18.355], [5.448, 1.305, 21.87], [0.198, 5.438, 21.587], [8.948, 2.668, 23.35], [5.414, 6.738, 19.685], [1.947, 2.673, 23.357], [3.698, 3.969, 22.981], [5.448, 2.67, 23.347], [3.822, 8.095, 19.215], [7.225, 7.941, 19.248], [5.405, 1.578, 19.794], [1.948, 10.365, 23.394], [1.948, 5.117, 23.4], [1.924, 4.234, 19.524], [1.945, 1.631, 19.629], [8.944, 5.113, 23.399], [0.201, 10.692, 21.577], [3.69, 2.72, 21.394], [8.534, 9.312, 18.712], [1.946, 7.922, 23.34], [5.647, 9.233, 19.185], [7.196, 2.715, 21.392], [8.852, 6.718, 19.636], [8.751, 5.22, 15.891], [7.176, 1.319, 17.859], [8.886, 4.042, 19.441], [1.938, 5.685, 17.914], [0.563, 9.773, 17.744], [3.686, 7.968, 21.377], [9.074, 10.971, 17.781], [0.2, 9.215, 22.962], [5.45, 10.361, 23.389], [1.948, 1.311, 21.875], [7.198, 10.688, 21.571], [3.804, 6.946, 17.607], [10.472, 7.148, 14.247], [3.696, 10.692, 21.577], [0.308, 8.679, 15.78], [0.198, 3.968, 22.982], [5.4, 5.445, 17.884], [8.949, 7.918, 23.329], [1.913, 11.234, 17.715], [8.948, 6.549, 21.861], [1.948, 6.555, 21.866], [5.282, 10.886, 18.139], [5.581, 10.113, 16.34], [5.451, 5.115, 23.4], [7.861, 2.07, 14.684], [5.417, 4.072, 19.483], [5.446, 7.921, 23.328], [0.2, 2.72, 21.394], [7.198, 3.966, 22.978], [2.043, 7.022, 19.563], [9.026, 1.53, 19.708], [8.947, 10.358, 23.387], [2.116, 1.292, 15.825], [8.804, 5.418, 17.87], [8.95, 1.305, 21.87], [0.217, 7.09, 17.145], [7.196, 7.961, 21.373], [0.18, 3.096, 19.301], [9.092, 0.754, 12.375], [3.874, 1.847, 17.671], [3.597, 4.379, 17.748], [1.473, 3.468, 13.833], [2.247, 8.645, 15.65], [3.433, 6.924, 14.691], [5.356, 8.77, 12.298], [10.094, 1.412, 14.245], [7.1, 4.218, 17.71], [5.058, 1.986, 14.55], [0.206, 4.564, 17.732], [3.659, 10.411, 14.905], [4.146, 6.874, 12.238], [0.058, 8.206, 19.181], [5.118, 5.355, 15.749], [7.086, 6.358, 14.968], [0.204, 5.035, 15.134], [3.483, 3.291, 15.595]]}, "notes_on_the_results": {"known_limit": "Where our DFT code holds a lanthanide's 4f shell in the core, it uses pslibrary's PAW files with an added f projector. That projector was set by agreement with VASP, so a repeat in VASP isn't wholly independent. "}, "run_times": ["melt and quench of 2 cells with the learned potential PET-MAD, 64 runs (162 atoms): 2,072 to 5,404 s each on 4 vCPUs (AMD EPYC, Intel Xeon).", "r²SCAN relaxation in our DFT code, 126 runs (162 atoms): 146 to 1,388 s each on 16 vCPUs (AMD EPYC, Intel Xeon).", "HSE06 single point in our DFT code, 4 runs (162 atoms): 453 to 1,267 s each on 16 vCPUs (AMD EPYC, Intel Xeon)."]}